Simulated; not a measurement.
{"formula": "Cs3TiF8", "space_group": "Cmcm", "property": "relaxed structure and formation energy", "method": {"name": "r²SCAN", "program": "dft", "known_error": "On oxides and halides in our tests, it missed measured formation enthalpies by 0.07 eV per atom and volumes by 1% on average. Its competing phases and elements may have used any of our builds. Put on one zero, their energies agreed within 0.13 meV per atom in nine of ten, but about one magnetic run in fifty ended in another state."}, "notes": ["A learned potential took the relaxation's first steps, and DFT finished it. No distortion of lower symmetry was looked for, except any that an order of spins or orbitals brings, so the crystal may be unstable against one.", "The hull is built from a list of measured and predicted phases of these elements, in the same method. Most of those were relaxed by a learned potential and then loosely by DFT, which in a few left the potential's cell as it was.", "In our tests the cohesive energies of 22 transition metals missed by 0.4 eV per atom on average, and a compound carries its elements' errors in proportion.", "A label such as Cs1 counts that element's sites, in the structure's order.", "The formation energy is relative to bcc Cs, ω-Ti (lower in r²SCAN than its usual form) and F₂ molecules.", "Our list of phases has no other structure of this formula, so none was compared.", "Where the moments lie on non-metals, the gap in r²SCAN can be far narrower than a hybrid functional's.", "r²SCAN can choose the wrong magnetic order, or give one to a crystal that really has none."], "caution": "Some of these results are doubtful; see the notes after them.", "values": {"formation_energy_eV_per_atom": -3.144, "energy_above_hull_meV_per_atom": 31, "cohesive_energy_eV_per_atom": 4.29, "band_gap_eV": 2.47, "gap_is_direct": true, "least_direct_gap_eV": 2.47, "density_g_per_cm3": 3.86, "volume_Å3_per_atom": 21.46, "magnetic_order": "ferromagnetic", "kind_of_order_is_decided_in_this_method": false, "net_moment_μB_per_formula_unit": 1.0, "dimensions_of_bonding": 3, "is_polar": false, "nearest_neighbours_Å": {"Ti–F": 1.88, "F–F": 1.93, "Cs–F": 2.81}, "neighbours": {"Cs1": "8 F at 2.81 to 3.40 Å [4 more F at 3.90 Å]", "Cs2": "10 F at 2.94 to 3.65 Å", "Ti": "6 F at 1.88 Å [TiF₆ octahedron]", "F1": "1 F at 1.93 Å and 3 Cs (1 at 2.81 and 2 at 2.96 Å)", "F2": "1 Ti at 1.88 Å and 3 Cs (1 at 2.94 and 2 at 3.11 Å)", "F3": "1 Ti at 1.88 Å and 2 Cs at 3.11 and 3.12 Å", "F4": "1 Ti at 1.88 Å and 4 Cs (1 at 2.94, 1 at 3.40 and 2 at 3.65 Å)"}, "lowest_mixture_of_other_formulas": [{"formula": "Cs2TiF6", "space_group": "P-3m1", "share_of_atoms": 0.75, "formation_energy_eV_per_atom": -3.55}, {"formula": "CsF2", "space_group": "I4/mmm", "share_of_atoms": 0.25, "formation_energy_eV_per_atom": -2.049, "structure_is_from": "Alexandria"}], "energy_above_that_mixture_meV_per_atom": 31}, "structure": {"cell": {"a": 8.564, "b": 16.962, "c": 7.093}, "sites": [["Cs", "4c", 0, 0.1946, 0.25], ["Cs", "8g", 0.2462, 0.9251, 0.25], ["Ti", "4c", 0, 0.6681, 0.25], ["F", "8f", 0, 0.0545, 0.0394], ["F", "8f", 0, 0.3378, 0.0153], ["F", "8g", 0.1513, 0.748, 0.25], ["F", "8g", 0.1587, 0.5919, 0.25]], "relaxed_in": "r²SCAN", "before_relaxation": {"source": "a guess, made by putting other elements into another crystal's structure, and relaxing or resizing it with learned potentials", "space_group": "Cmcm", "cell": {"a": 8.521, "b": 16.56, "c": 7.3}, "sites": [["Cs", "4c", 0, 0.1939, 0.25], ["Cs", "8g", 0.2428, 0.9258, 0.25], ["Ti", "4c", 0, 0.6695, 0.25], ["F", "8f", 0, 0.0582, 0.0337], ["F", "8f", 0, 0.3376, 0.008], ["F", "8g", 0.1516, 0.7518, 0.25], ["F", "8g", 0.1609, 0.5927, 0.25]]}}, "notes_on_the_results": {"notes": ["Another state ties with parallel spins, which are shown by convention.", "The lowest orders that were compared lie within 1 meV per magnetic atom of each other, so in this method the crystal would order only below about 10 K, if at all, unless other pairs of spins couple more strongly.", "The relaxed crystal is itself among the listed phases, one built by analogy with a form of Na₃TiF₈.", "The magnetic order is undecided, since the lowest states are too close to rank with confidence.", "The gap depends on the order: in r²SCAN and on the same k-points, another state, with opposed spins and no net moment, has a gap that is 0.16 eV wider.", "The band gap is direct, at the zone-boundary point k = (0, 1, 0). Both edges of the gap belong to the minority spin. Here k is in the reciprocal axes of the conventional cell."]}, "run_times": {"relaxation_and_ground_state": ["The learned potential PET-MAD, first guess at the structure, which DFT may not use (24 atoms): 14 s on 4 vCPUs (Intel Xeon).", "r²SCAN single point, 5 runs (24 atoms): from 11 s (16 k-points, light settings) to 32 s (32 k-points, spin-polarised, light settings) on 4 vCPUs (Intel Xeon), summing to 2.1 min.", "r²SCAN single point, 8 runs (spin-polarised): from 18 s (48 atoms, 8 k-points, light settings) to 2.2 min (48 atoms, 64 k-points) on 16 vCPUs, summing to 5.5 min.", "r²SCAN relaxation (24 atoms, 24 k-points, spin-polarised, 5 steps): 24 s on 16 vCPUs (Intel Xeon).", "r²SCAN single point, 3 runs (24 atoms, 16 k-points, spin-polarised, light settings): 56 to 85 s each on 4 vCPUs (Intel Xeon), summing to 3.7 min.", "r²SCAN single point, 6 runs (48 atoms, spin-polarised, light settings): from 31 s to 2.3 min (both of those: 16 k-points) on 16 vCPUs, summing to 7.9 min.", "r²SCAN single point with band energies, 2 runs (24 atoms, 128 k-points, spin-polarised): 35 s (bands at 4 k-points) and 56 s (bands at 37 k-points) on 16 vCPUs (Intel Xeon).", "Together these used 4.5 vCPU-hours."]}}